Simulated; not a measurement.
{"formula": "SrCa4O5", "space_group": "C2/m", "property": "point defect", "of": {"defect": "interstitial Sr"}, "method": {"name": "HSE06 supercell at one k-point, with the atoms held where r²SCAN left them after a search in PBEsol, and corrected for its size", "program": "VASP 6.6.1, with our DFT code for the band gap and the permittivities, and pydefect 0.10.1 for the correction"}, "notes": ["Charges from +2 to 0 were calculated, in a supercell of 80 atoms whose images lie 10.9 Å apart. There, at one mean-value k-point, away from Γ, VASP relaxed seven defect structures with PBEsol, and then, with r²SCAN, the best at each charge that the defect held. A relaxation stops, often at its first step in the second functional, once it is predicted to gain under 4 meV more in the first or 8 meV in the second, and that gain is counted. One that runs out of steps may have up to 50 meV left. The size correction (after Kumagai and Oba) uses a static permittivity of 15.0 to 16.1 by axis.", "Only its likeliest places were calculated, so a lower one may have been missed. Only the nearest neighbours are listed, so longer bonds may be left out.", "The remaining notes are on the crystal's structure and ground state.", "The gap in r²SCAN is typically 20 to 30% too narrow, by our tests."], "caution": "Some of these results are doubtful; see the notes after them.", "structure": {"cell": {"a": 11.429, "b": 3.44, "c": 8.452, "beta": 119.49}, "sites": [["Sr", "2a", 0, 0, 0], ["Ca", "4i", 0.1979, 0, 0.7962], ["Ca", "4i", 0.399, 0, 0.5952], ["O", "2c", 0, 0, 0.5], ["O", "4i", 0.2039, 0, 0.3082], ["O", "4i", 0.3951, 0, 0.1074]], "relaxed_in": "r²SCAN", "starting_structure": "a calculated one from the Alexandria database"}, "values": {"host_band_gap_eV": 5.16, "stable_charges": [2, 1, 0], "further_charges_may_be_stable": true, "transition_levels": [{"charges": "+2/+1", "above_valence_band_eV": 4.37, "below_conduction_band_eV": 0.8}, {"charges": "+1/0", "above_valence_band_eV": 4.98, "below_conduction_band_eV": 0.18}]}, "ground_state": {"method": "r²SCAN", "program": "our DFT code", "energy_above_hull_meV_per_atom": 20, "magnetic_order": "none"}, "notes_on_the_results": {"notes": ["VASP then ran HSE06 on three of the defect's structures and on the perfect cell, with the atoms held. Those are the states that were stable in r²SCAN or might become so, and the hybrid hasn't tested any other charge. The valence-band top is the perfect cell's highest level, moved by r²SCAN's step from its k-point to the true top, and the gap of 5.2 eV is HSE06's by our DFT code.", "As the Fermi level rises through the gap, the defect's charge goes from +2 to +1, then 0. (+2/+1) lies 4.37 eV above the valence-band top and 0.80 eV below the conduction-band bottom. (+1/0) lies 4.98 eV above the valence-band top and 0.18 eV below the conduction-band bottom. No negative state was found to be stable in the gap.", "Counting from the valence-band top, the study from r²SCAN's energies, in the same gap, has (+2/+1) at 4.26 eV; (+1/0) at 4.78 eV.", "At a charge of +2, it has 4 O at 2.22 to 2.25 Å and 4 Ca at 2.62 to 2.66 Å. At a charge of +1, with one unpaired electron and 77% of the atoms' spin on three Sr and two Ca, it has 4 O at 2.24 to 2.29 Å and 4 Ca at 2.60 to 2.65 Å. At a charge of 0, it has 4 O at 2.28 to 2.33 Å and 4 Ca at 2.56 to 2.62 Å.", "No run was made at a negative charge, since the search stops where PBEsol shows no level of the defect's own for more electrons, so such a state isn't ruled out.", "HSE06 often makes so wide a gap too narrow, by a few tenths of an eV or, in the widest, by over 2 eV, so levels may lie further from one edge or both than is given, and one just inside the true gap may be missed."], "on_the_method": {"known_error": "This sort of defect wasn't checked systematically, but donors' levels deeper than 0.1 eV were 0.3 eV from measured ones on average, and anion vacancies' 0.5 eV."}}, "run_times": {"this_property": ["Our DFT code, r²SCAN single point (10 atoms, 81 k-points): 8 s on 4 vCPUs (AMD EPYC).", "Our DFT code, HSE06 single point (10 atoms, 36 k-points): 27 s on 16 vCPUs (AMD EPYC).", "Our DFT code, r²SCAN single point with band energies (10 atoms, 144 k-points, bands at 4 k-points): 10 s on 4 vCPUs (AMD EPYC).", "Our DFT code, r²SCAN DFPT Γ-point phonons, permittivity and Born charges with their ground state (10 atoms, 81 k-points, further k-points of its own for the field's response): 19 s on 16 vCPUs (AMD EPYC).", "pydefect, finite-size charge corrections, 9 runs: 1 to 3 s each on 4 vCPUs, summing to 20 s.", "Its runs, timed or not, include those on the perfect crystal, and the semilocal search for the defect's structures."]}}